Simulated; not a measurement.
{"formula": "Mn2Pd4SnSb", "space_group": "R-3m", "property": "relaxed structure and formation energy", "method": {"name": "r²SCAN", "program": "dft", "known_error": "On magnetic metals in our tests, it missed measured formation enthalpies by 0.08 eV per atom and volumes by 2% on average. Its competing phases and elements may have used any of our builds. Put on one zero, their energies agreed within 0.13 meV per atom in nine of ten, but about one magnetic run in fifty ended in another state."}, "notes": ["A learned potential took the relaxation's first steps, and DFT finished it. No distortion of lower symmetry was looked for, except any that an order of spins or orbitals brings, so the crystal may be unstable against one.", "The values with spin–orbit coupling rest on a further run, with no atom moved and the spins started along c. All the others leave it out.", "The hull is built from a list of measured and predicted phases of these elements, in the same method. Most of those were relaxed by a learned potential and then loosely by DFT, which in a few left the potential's cell as it was.", "In our tests the cohesive energies of 22 transition metals missed by 0.4 eV per atom on average, and a compound carries its elements' errors in proportion.", "The states at the Fermi level are averaged over about 0.1 eV.", "A label such as Pd1 counts that element's sites, in the structure's order.", "Our list of phases has no other structure of this formula, so none was compared.", "The relaxed crystal is itself among the listed phases, one from the Materials Project.", "r²SCAN puts grey tin, the reference for Sn, about 0.1 eV per atom too far below white tin, the metal (against the real difference in Mehl et al., arXiv:2010.07168). So a metal's formation energy can be about 0.1 eV too high for each Sn atom, as our fit to measured intermetallics also finds, with a wide scatter. That changes its energy above the hull only where elemental Sn is a competing phase.", "r²SCAN can give a metal moments that are too large, or that the real one lacks, and can choose the wrong order."], "values": {"formation_energy_eV_per_atom": -0.485, "energy_above_hull_meV_per_atom": 29, "cohesive_energy_eV_per_atom": 4.07, "band_gap_eV": 0.0, "states_at_fermi_level_per_eV_per_atom": 0.4, "unenhanced_sommerfeld_coefficient_mJ_per_K2_per_mol_of_atoms": 0.94, "density_g_per_cm3": 9.77, "volume_Å3_per_atom": 16.48, "magnetic_order": "ferromagnetic", "kind_of_order_is_decided_in_this_method": true, "net_moment_μB_per_formula_unit": 8.81, "formation_energy_with_spin_orbit_eV_per_atom": -0.478, "band_gap_with_spin_orbit_eV": 0.0, "states_at_fermi_level_with_spin_orbit_per_eV_per_atom": 0.4, "dimensions_of_bonding": 3, "is_polar": false, "nearest_neighbours_Å": {"Mn–Pd": 2.75, "Pd–Sn": 2.77, "Pd–Sb": 2.78}, "neighbours": {"Mn": "8 Pd at 2.75 to 2.81 Å, 3 Sn at 3.19 Å and 3 Sb at 3.22 Å", "Pd1": "1 Sn at 2.77 Å, 3 Sb at 2.78 Å, 4 Mn (3 at 2.78 and 1 at 2.81 Å) and 6 Pd (3 at 3.20 and 3 at 3.21 Å)", "Pd2": "4 Mn (1 at 2.75 and 3 at 2.77 Å), 3 Sn at 2.78 Å, 1 Sb at 2.78 Å and 6 Pd at 3.20 Å", "Sn": "8 Pd (2 at 2.77 and 6 at 2.78 Å) and 6 Mn at 3.19 Å", "Sb": "8 Pd at 2.78 Å and 6 Mn at 3.22 Å"}, "lowest_mixture_of_other_formulas": [{"formula": "Pd2Sn", "space_group": "Pnma", "share_of_atoms": 0.375, "formation_energy_eV_per_atom": -0.528, "structure_is_from": "the Materials Project"}, {"formula": "MnPdSb", "space_group": "F-43m", "share_of_atoms": 0.375, "formation_energy_eV_per_atom": -0.478}, {"formula": "MnPd", "space_group": "P4/mmm", "share_of_atoms": 0.25, "formation_energy_eV_per_atom": -0.544, "structure_is_from": "the Materials Project"}], "energy_above_that_mixture_meV_per_atom": 29}, "structure": {"cell": {"a": 4.534, "c": 22.215}, "sites": [["Mn", "6c", 0, 0, 0.2512], ["Pd", "6c", 0, 0, 0.1247], ["Pd", "6c", 0, 0, 0.3748], ["Sn", "3a", 0, 0, 0], ["Sb", "3b", 0, 0, 0.5]], "relaxed_in": "r²SCAN", "before_relaxation": {"source": "a calculated one from the Materials Project", "space_group": "R-3m", "cell": {"a": 4.565, "c": 22.298}, "sites": [["Mn", "6c", 0, 0, 0.2505], ["Pd", "6c", 0, 0, 0.1247], ["Pd", "6c", 0, 0, 0.375], ["Sn", "3a", 0, 0, 0], ["Sb", "3b", 0, 0, 0.5]]}}, "notes_on_the_results": {"notes": ["The formation energy is relative to antiferromagnetic δ-Mn (lower in r²SCAN than its usual form), fcc Pd (ferromagnetic in r²SCAN, unlike the real metal; the moments lower that metal by about 10 meV per Pd atom), grey Sn and rhombohedral Sb."]}, "run_times": {"relaxation_and_ground_state": ["r²SCAN single point, 8 runs (spin-polarised): from 6 s (8 atoms, 64 k-points) to 5.6 min (16 atoms, 336 k-points) on 4 vCPUs, summing to 8.8 min.", "r²SCAN single point, 4 runs (spin-polarised): from 8 s to 12 s (both of those: 16 atoms, 128 k-points, light settings) on 16 vCPUs, summing to 38 s.", "r²SCAN relaxation, 3 runs (spin-polarised): from 25 s to 52 s (both of those: 16 atoms, 128 k-points, 5 steps) on 4 vCPUs, summing to 1.8 min.", "r²SCAN single point with band energies (8 atoms, 864 k-points, bands at 180 k-points, spin-polarised): 31 s on 4 vCPUs (AMD EPYC 9R45).", "r²SCAN single point with density of states (8 atoms, 196 k-points, 1,568-point k-mesh for the density of states, spin-polarised): 22 s on 4 vCPUs (Intel Xeon 6975P-C).", "r²SCAN+SOC single point with density of states (8 atoms, 196 k-points, 1,568-point k-mesh for the density of states): 66 s on 4 vCPUs (Intel Xeon 6975P-C).", "Together these used 60 vCPU-minutes."]}}